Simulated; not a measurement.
{"title": "As in place of Si, by its depth in H-covered Si(001)-2×1, strained by −1.5% in its plane", "sort": "surface segregation", "process": "epitaxy on Si from the vapour, or its doping, pretreatment or contamination", "equation": "As (deep) + Si (shallow) → As (shallow) + Si (deep)", "surface": "H-covered Si(001)-2×1, strained by −1.5% in its plane: rows of dimers, eight to a cell. Each dangling bond bears H.", "series": [{"series": "surface segregation, as the strain changes (dopant: As; crystal: Si; face: (001)-2×1; cover: H)", "what_changes": "the strain", "here": "strained by −1.5% in its plane"}, {"series": "surface segregation, as the dopant changes (crystal: Si; face: (001)-2×1; cover: H; strain: strained by −1.5% in its plane)", "what_changes": "the dopant", "here": "As"}, {"series": "surface segregation, as the cover changes (dopant: As; crystal: Si; face: (001)-2×1; strain: strained by −1.5% in its plane)", "what_changes": "the cover", "here": "H"}], "method": {"slab": "The slab has 14 atomic layers, and was built, before its strain, at the bulk's r²SCAN+rVV10 lattice constants. Its lowest two layers are held, as is the underside's ending of H. The top's reconstruction and cover were chosen, and weren't tested against others. The dopant was relaxed from the lattice's sites. No other form, such as an interstitial, was searched for. For this record DFT relaxed all but the 64 held atoms of the slab's 272 (Si₂₂₃AsH₄₈), in a periodic cell of 15.14 by 15.14 Å at 90° (2.29 nm²) that is 32.5 Å high.", "dft": "Plane-wave PAW DFT in our DFT code, with a cutoff of 510 eV (around which the plane waves fade out), the single k-point (0.25, 0.25), Gaussian smearing of 0.02 eV and a dipole correction. Each gas is one molecule in a box, at the same cutoff. Structures were converged on r²SCAN+rVV10's own forces, to 0.03 eV/Å unless a doubt says otherwise, by our optimiser, in which a learned potential only chooses the next point. Each energy is then a single point with a search for lower electronic states, magnetic ones included. The values in HSE06-D3(BJ), rev-vdW-DF2, RPBE and ωB97M-V are such single points on r²SCAN+rVV10's structures, and not those methods' own minima or saddles. RPBE has no dispersion term, so can put a state that dispersion binds, as it does a large adsorbed molecule, far too high.", "search": "Each slab was relaxed by DFT from the built lattice, with no search for rebuilt forms, so a lower form may exist."}, "known_errors": ["This sort of step missed our check against measurements. Against 6 measured segregation enthalpies on Si(001) and Ge(001), r²SCAN+rVV10 was off by 0.29 eV on average (53% of their mean size), and too low in 4. On the same structures the error was 0.30 eV (53%) in HSE06-D3(BJ), 0.26 eV (47%) in rev-vdW-DF2, 0.28 eV (51%) in RPBE. Of 9 differences over 0.3 eV between those cases, r²SCAN+rVV10 had the right sign in 8, and was off by 0.39 eV (72%) on average. The references are all one laboratory's, from growth that may not have reached equilibrium, and no compound was checked.", "On our structures, mostly of non-metals, VASP's single points repeated 133 of r²SCAN+rVV10's barriers to 0.008 eV on average (1% of their mean size), and 159 reaction energies to 0.012 eV (1%). A finer k-mesh moved such values by under 0.01 eV on average (under 1%), and by 0.17 eV at most.", "Segregation energies can depend more on the k-mesh than that average, where the dopant gives a carrier. A dopant can also give its carrier to the surface's own states, and its energy then needn't have levelled off by the deep reference's layer.", "Energies are electronic ones, extrapolated to no smearing, with no zero-point, thermal or entropy terms and no spin–orbit coupling. They hold for this slab and coverage, and the slab's size wasn't varied for this case."], "values": [{"quantity": "segregation energy to the top atomic layer", "definition": "The neutral slab's energy with the As atom there, less that with it in the ninth atomic layer, so it's negative where the shallower site is favoured. There is one As atom to 229 Å² of the face, so neither state is the dilute bulk's. In a covered site the As atom starts bonded to that site's H.", "eV": {"r²SCAN+rVV10": 0.43, "HSE06-D3(BJ)": 0.44, "rev-vdW-DF2": 0.41, "RPBE": 0.41}, "agreement": "The slab's 3 methods with dispersion agree on the sign, and span 0.03 eV, or 7% of r²SCAN+rVV10's value. RPBE, without dispersion, has the same sign as r²SCAN+rVV10."}, {"quantity": "segregation energy to the second atomic layer", "definition": "As for the value before, at this site.", "eV": {"r²SCAN+rVV10": 0.05, "HSE06-D3(BJ)": 0.07, "rev-vdW-DF2": 0.03, "RPBE": 0.05}, "agreement": "The slab's 3 methods with dispersion agree on the sign, and span 0.04 eV. RPBE, without dispersion, has the same sign as r²SCAN+rVV10."}, {"quantity": "segregation energy to the third atomic layer (between the dimer rows)", "definition": "As for the value before, at this site.", "eV": {"r²SCAN+rVV10": 0.18, "HSE06-D3(BJ)": 0.19, "rev-vdW-DF2": 0.15, "RPBE": 0.15}, "agreement": "The slab's 3 methods with dispersion agree on the sign, and span 0.04 eV, or 22% of r²SCAN+rVV10's value. RPBE, without dispersion, has the same sign as r²SCAN+rVV10."}, {"quantity": "segregation energy to the third atomic layer (under a dimer row)", "definition": "As for the value before, at this site.", "eV": {"r²SCAN+rVV10": -0.01, "HSE06-D3(BJ)": -0.01, "rev-vdW-DF2": -0.01, "RPBE": 0.0}, "agreement": "The slab's 3 methods with dispersion agree on the sign, and span 0.00 eV."}, {"quantity": "segregation energy to the fourth atomic layer (between the dimer rows)", "definition": "As for the value before, at this site.", "eV": {"r²SCAN+rVV10": 0.09, "HSE06-D3(BJ)": 0.11, "rev-vdW-DF2": 0.08, "RPBE": 0.08}, "agreement": "The slab's 3 methods with dispersion agree on the sign, and span 0.03 eV. RPBE, without dispersion, has the same sign as r²SCAN+rVV10."}, {"quantity": "segregation energy to the fourth atomic layer (under a dimer row)", "definition": "As for the value before, at this site.", "eV": {"r²SCAN+rVV10": 0.0, "HSE06-D3(BJ)": 0.0, "rev-vdW-DF2": 0.01, "RPBE": 0.01}, "agreement": "The slab's 3 methods with dispersion span 0.01 eV."}, {"quantity": "segregation energy to the sixth atomic layer", "definition": "As for the value before, at this site.", "eV": {"r²SCAN+rVV10": 0.02, "HSE06-D3(BJ)": 0.02, "rev-vdW-DF2": 0.01, "RPBE": 0.01}, "agreement": "The slab's 3 methods with dispersion agree on the sign, and span 0.01 eV."}, {"quantity": "segregation energy to the top atomic layer, with that site's H gone to the gas as ½ H₂", "definition": "The energy of the slab with a bare As atom in its top layer and of half a H₂ molecule, less that of the wholly covered slab with the As atom in the ninth atomic layer.", "eV": {"r²SCAN+rVV10": -0.87, "HSE06-D3(BJ)": -0.92, "rev-vdW-DF2": -0.87, "RPBE": -0.97}, "agreement": "The slab's 3 methods with dispersion agree on the sign, and span 0.05 eV, or 6% of r²SCAN+rVV10's value. RPBE, without dispersion, has the same sign as r²SCAN+rVV10."}], "notes": ["HSE06-D3(BJ)'s values are less sure, since the program warned of the state “As in the top atomic layer”, the state “As in the second atomic layer”, the state “As in the third atomic layer (between the dimer rows)”, the state “As in the third atomic layer (under a dimer row)”, the state “As in the fourth atomic layer (between the dimer rows)”, the state “As in the fourth atomic layer (under a dimer row)”, the state “As in the sixth atomic layer” and the state “As in the ninth atomic layer” (gap may close).", "In HSE06-D3(BJ) the atoms' moments differ much from r²SCAN+rVV10's in the state “As in the top atomic layer”, the state “As in the third atomic layer (under a dimer row)” and the state “As in the fourth atomic layer (under a dimer row)”."], "states": {"about": "All of these are r²SCAN+rVV10's, unless a key names another method. An atom's number is its place in the cell, and a bonded neighbour is any atom within about 1.3 times the sum of the covalent radii, which at a saddle can be a mere contact. Bader's charges are left out where their basins were doubtful, and on a slab with covalent bonds between like atoms, where their signs can mislead. Löwdin's are on another scale, and are too positive by the electrons that their orbitals miss, as their mean shows. Atoms' moments are Hirshfeld's. A slab's gap and edges are those of the whole thin slab at its k-points, surface states and underside included, so they aren't the material's own. Those points omit Γ, so they can overstate even the slab's gap, and serve only to compare states. Where a molecule has no bound empty level, its LUMO is a state of its box. The dipole is the whole cell's, and is positive where its positive end is on top.", "each": [{"state": "As in the top atomic layer", "formula": "Si₂₂₃AsH₄₈", "forms_relaxed_by_dft": 1, "bonded_neighbours_Å": {"As11": "H271 1.51, Si23 2.39, Si27 2.40, Si12 2.45"}, "loewdin_charges_e": {"As11": 0.14, "mean of all atoms": 0.04}, "gap_eV": {"r²SCAN+rVV10": 0.0, "HSE06-D3(BJ)": 0.08}, "dipole_e_Å": 0.85, "positions_Å": "As11 8.28 7.57 24.59; Si12 10.73 7.56 24.66; Si23 7.67 5.59 23.39; Si27 7.66 9.56 23.40; H271 7.74 7.56 26.00"}, {"state": "As in the second atomic layer", "formula": "Si₂₂₃AsH₄₈", "forms_relaxed_by_dft": 1, "bonded_neighbours_Å": {"As23": "Si39 2.39, Si11 2.39, Si7 2.40, Si38 2.44"}, "loewdin_charges_e": {"As23": 0.01, "mean of all atoms": 0.04}, "gap_eV": {"r²SCAN+rVV10": 0.01, "HSE06-D3(BJ)": 0.09}, "dipole_e_Å": 0.67, "positions_Å": "Si7 8.31 3.75 24.71; Si11 8.30 7.60 24.71; As23 7.68 5.67 23.44; Si38 5.61 5.68 22.14; Si39 9.53 5.67 21.93"}, {"state": "As in the third atomic layer (between the dimer rows)", "formula": "Si₂₂₃AsH₄₈", "forms_relaxed_by_dft": 1, "bonded_neighbours_Å": {"As38": "Si22 2.43, Si23 2.43, Si54 2.44, Si58 2.44"}, "loewdin_charges_e": {"As38": 0.03, "mean of all atoms": 0.04}, "moments_muB": {"cell": 0.92}, "gap_eV": {"r²SCAN+rVV10": 0.05, "HSE06-D3(BJ)": 0.12}, "band_edges_from_the_vacuum_eV": {"HSE06-D3(BJ)": {"highest_filled": -3.54, "lowest_empty": -3.42}}, "dipole_e_Å": 0.5, "positions_Å": "Si22 3.63 5.68 23.51; Si23 7.73 5.68 23.51; As38 5.68 5.68 22.22; Si54 5.68 3.72 20.76; Si58 5.67 7.64 20.76"}, {"state": "As in the third atomic layer (under a dimer row)", "formula": "Si₂₂₃AsH₄₈", "forms_relaxed_by_dft": 1, "bonded_neighbours_Å": {"As39": "Si55 2.38, Si59 2.38, Si24 2.40, Si23 2.40"}, "loewdin_charges_e": {"As39": 0.04, "mean of all atoms": 0.04}, "gap_eV": {"r²SCAN+rVV10": 0.0, "HSE06-D3(BJ)": 0.08}, "dipole_e_Å": 0.62, "positions_Å": "Si23 7.64 5.68 23.49; Si24 11.29 5.68 23.49; As39 9.47 5.68 21.94; Si55 9.47 3.72 20.58; Si59 9.46 7.63 20.58"}, {"state": "As in the fourth atomic layer (between the dimer rows)", "formula": "Si₂₂₃AsH₄₈", "forms_relaxed_by_dft": 1, "bonded_neighbours_Å": {"As58": "Si38 2.43, Si42 2.43, Si74 2.43, Si75 2.43"}, "loewdin_charges_e": {"As58": 0.03, "mean of all atoms": 0.04}, "gap_eV": {"r²SCAN+rVV10": 0.0, "HSE06-D3(BJ)": 0.09}, "dipole_e_Å": 0.55, "positions_Å": "Si38 5.68 5.63 22.26; Si42 5.68 9.52 22.26; As58 5.68 7.57 20.81; Si74 3.78 7.58 19.30; Si75 7.58 7.57 19.30"}, {"state": "As in the fourth atomic layer (under a dimer row)", "formula": "Si₂₂₃AsH₄₈", "forms_relaxed_by_dft": 1, "bonded_neighbours_Å": {"As59": "Si43 2.38, Si39 2.38, Si76 2.39, Si75 2.39"}, "loewdin_charges_e": {"As59": 0.05, "mean of all atoms": 0.04}, "gap_eV": {"r²SCAN+rVV10": 0.0, "HSE06-D3(BJ)": 0.08}, "dipole_e_Å": 0.57, "positions_Å": "Si39 9.47 5.63 22.00; Si43 9.46 9.51 22.00; As59 9.47 7.57 20.62; Si75 7.47 7.57 19.31; Si76 11.46 7.57 19.31"}, {"state": "As in the sixth atomic layer", "formula": "Si₂₂₃AsH₄₈", "forms_relaxed_by_dft": 1, "bonded_neighbours_Å": {"As87": "Si102 2.40, Si71 2.41, Si75 2.41, Si103 2.42"}, "loewdin_charges_e": {"As87": 0.04, "mean of all atoms": 0.04}, "gap_eV": {"r²SCAN+rVV10": 0.0, "HSE06-D3(BJ)": 0.08}, "dipole_e_Å": 0.38, "positions_Å": "Si71 7.53 3.73 19.39; Si75 7.52 7.62 19.39; As87 7.54 5.68 17.98; Si102 5.62 5.68 16.54; Si103 9.52 5.68 16.59"}, {"state": "As in the ninth atomic layer", "formula": "Si₂₂₃AsH₄₈", "forms_relaxed_by_dft": 1, "bonded_neighbours_Å": {"As139": "Si122 2.40, Si151 2.40, Si155 2.41, Si123 2.41"}, "loewdin_charges_e": {"As139": 0.04, "mean of all atoms": 0.04}, "gap_eV": {"r²SCAN+rVV10": 0.0, "HSE06-D3(BJ)": 0.09}, "dipole_e_Å": 0.16, "positions_Å": "Si122 5.63 7.58 15.25; Si123 9.52 7.57 15.29; As139 7.58 7.57 13.85; Si151 7.58 5.63 12.44; Si155 7.57 9.52 12.44"}, {"state": "As in the top atomic layer, without that site's H", "formula": "Si₂₂₃AsH₄₇", "forms_relaxed_by_dft": 1, "bonded_neighbours_Å": {"As11": "Si23 2.40, Si27 2.40, Si12 2.45"}, "loewdin_charges_e": {"As11": -0.14, "mean of all atoms": 0.04}, "gap_eV": {"r²SCAN+rVV10": 1.28, "HSE06-D3(BJ)": 1.71}, "band_edges_from_the_vacuum_eV": {"r²SCAN+rVV10": {"highest_filled": -5.03, "lowest_empty": -3.75}, "HSE06-D3(BJ)": {"highest_filled": -5.26, "lowest_empty": -3.55}}, "dipole_e_Å": 0.18, "positions_Å": "As11 8.14 7.57 24.92; Si12 10.58 7.57 24.67; Si23 7.71 5.73 23.45; Si27 7.71 9.42 23.45"}, {"state": "H₂ in the gas", "formula": "H₂", "bonded_neighbours_Å": {"H1": "H2 0.74"}, "loewdin_charges_e": {"H1": 0.04, "mean of all atoms": 0.04}, "homo_lumo_gap_eV": {"r²SCAN+rVV10": 10.91, "HSE06-D3(BJ)": 11.48}}]}, "run_times": ["a run of our DFT code that needed more memory, 10 runs (271 to 272 atoms): 391 to 2,291 s each on 16 vCPUs (AMD EPYC, Intel Xeon).", "r²SCAN+rVV10 relaxation in our DFT code, with the learned potential PET-MAD choosing the steps, 8 runs (272 atoms): 245 to 877 s each on 32 vCPUs (AMD EPYC, Intel Xeon).", "r²SCAN+rVV10 single point in our DFT code, with a search for lower electronic states, 9 runs (271 to 272 atoms): 376 to 2,107 s each on 16 vCPUs (AMD EPYC, AMD EPYC 9755, Intel Xeon, Intel Xeon 6975P-C, Intel Xeon Platinum 8488C).", "r²SCAN+rVV10 relaxation in our DFT code, with the learned potential PET-MAD choosing the steps (271 atoms): 115 s on 16 vCPUs (AMD EPYC).", "r²SCAN+rVV10 relaxation of a molecule in our DFT code, with the learned potential PET-MAD choosing the steps (2 atoms): 15 s on 8 vCPUs (AMD EPYC).", "r²SCAN+rVV10 single point of a molecule in our DFT code, with a search for lower electronic states (2 atoms): 18 s on 8 vCPUs (AMD EPYC).", "rev-vdW-DF2 single point in our DFT code, with a search for lower electronic states, 9 runs (271 to 272 atoms): 201 to 455 s each on 16 vCPUs (AMD EPYC, AMD EPYC 9755, AMD EPYC 9R45, Intel Xeon, Intel Xeon 6975P-C).", "RPBE single point in our DFT code, with a search for lower electronic states, 9 runs (271 to 272 atoms): 294 to 891 s each on 16 vCPUs (AMD EPYC, Intel Xeon, Intel Xeon Platinum 8488C).", "HSE06-D3(BJ) single point in our DFT code, with a search for lower electronic states, 9 runs (271 to 272 atoms): 599 to 2,003 s each on 32 vCPUs (AMD EPYC, AMD EPYC 9755, Intel Xeon).", "ωB97M-V single point in our DFT code, with a search for lower electronic states (271 atoms): 6,556 s on 32 vCPUs (AMD EPYC 9755).", "rev-vdW-DF2 single point of a molecule in our DFT code, with a search for lower electronic states (2 atoms): 9 s on 8 vCPUs (AMD EPYC).", "RPBE single point of a molecule in our DFT code, with a search for lower electronic states (2 atoms): 6 s on 8 vCPUs (AMD EPYC).", "HSE06-D3(BJ) single point of a molecule in our DFT code, with a search for lower electronic states (2 atoms): 9 s on 8 vCPUs (AMD EPYC).", "ωB97M-V single point of a molecule in our DFT code, with a search for lower electronic states (2 atoms): 22 s on 8 vCPUs (AMD EPYC)."]}